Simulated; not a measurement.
{"formula": "SrSeO3", "space_group": "P2_1/m", "property": "point defect", "of": {"defect": "interstitial H"}, "method": {"name": "r²SCAN supercell at one k-point, searched from several starting structures in PBEsol, corrected for its size, and set against HSE06's band edges", "program": "VASP 6.6.1, with our DFT code for the band edges and the permittivity, and pydefect 0.10.1 for the correction", "known_error": "This sort of defect wasn't checked systematically, but donors' levels deeper than 0.1 eV were 0.4 eV from measured ones on average, and anion vacancies' 0.6 eV; formation energies were 0.5 eV off for Schottky and Frenkel pairs, nearly all in halides, and a like calculation of neutral oxygen vacancies was 0.8 eV off."}, "notes": ["Charges from +1 to −1 were calculated, in a supercell of 60 atoms whose images lie 10.5 Å apart. There, at one mean-value k-point, away from Γ, VASP relaxed twelve defect structures with PBEsol, and then, with r²SCAN, the best at each charge that the defect held. A relaxation stops, often at its first step in the second functional, once it is predicted to gain under 4 meV more in the first or 8 meV in the second, and that gain is counted. One that runs out of steps may have up to 50 meV left. The size correction (after Kumagai and Oba) uses a static permittivity of 7.7 to 18.5 by axis.", "Only its likeliest places were calculated, so a lower one may have been missed. Only the nearest neighbours are listed, so longer bonds may be left out. HSE06 often makes so wide a gap too narrow, by a few tenths of an eV or, in the widest, by over 2 eV, so levels may lie further from one edge or both than is given, and one just inside the true gap may be missed. The edges' error also passes into the formation energies of charged states, and of those with a shallow or localised carrier.", "The remaining notes are on the crystal's structure and ground state.", "The gap in r²SCAN is typically 20 to 30% too narrow, by our tests."], "structure": {"cell": {"a": 4.469, "b": 5.476, "c": 6.55, "beta": 107.23}, "sites": [["Sr", "2e", 0.1563, 0.25, 0.2997], ["Se", "2e", 0.4326, 0.25, 0.8422], ["O", "2e", 0.8275, 0.25, 0.8899], ["O", "4f", 0.3222, 0.0103, 0.6708]], "relaxed_in": "r²SCAN", "starting_structure": "a measured one from the Crystallography Open Database"}, "values": {"host_band_gap_eV": 5.15, "stable_charges": [1, -1], "transition_levels": [{"charges": "+1/-1", "above_valence_band_eV": 3.16, "below_conduction_band_eV": 1.99}], "formation_energy_with_fermi_level_at_valence_band_top_eV": {"+1": -1.15, "0": 2.19, "-1": 5.17}, "formation_energy_with_fermi_level_in_mid_gap_eV": 1.42, "growth_for_these_energies": {"favours_the_defect": "most", "chemical_potentials_from_elements_at_0_K_eV": {"H": -0.71}, "in_equilibrium_with": ["elemental Se", "solid Sr(OH)₂·H₂O from the Materials Project"]}, "capture_of_a_carrier": {"charge_before": -1, "captures": "hole", "zero_phonon_line_eV": 2.97, "relaxation_energy_eV": 1.1, "mean_phonon_energy_meV": 55, "huang_rhys_factor": 19.9, "classical_barrier_to_nonradiative_capture_eV": 0.8, "emission_peak_if_radiative_eV": 1.87, "emission_width_at_300_K_eV": 0.65}}, "ground_state": {"method": "r²SCAN", "program": "our DFT code", "energy_above_hull_meV_per_atom": 0, "magnetic_order": "none"}, "notes_on_the_results": {"notes": ["Aligned by the mean electrostatic potential, HSE06's valence-band top lies 0.60 eV below r²SCAN's, and its conduction-band bottom 0.34 eV above r²SCAN's, whose gap is 4.21 eV with the supercell's settings. Unless it is said below, a deep level stays put while those edges move, so its depth changes by that edge's shift.", "The level (+1/−1) takes more than one electron at once (negative U), and there the charge 0 lies 0.19 eV higher.", "At a charge of +1, it has 1 O at 1.03 Å. At a charge of −1, it has 1 O at 1.00 Å, and one O atom has moved 1.3 Å towards it.", "At a charge of −1 the defect can capture a hole from the valence-band top, which frees 2.97 eV. The atoms then move, by 4.6 amu^½ Å in mass-weighted distance, and give 1.10 eV to phonons, so the emission peaks at 1.87 eV. Of that relaxation, 0.37 eV is the correction for the cell's size, mostly for the ions' polarisation beyond it. The motion and its forces are only those within the cell. By the forces that set off that motion, the phonons' mean energy is 55 meV, and so the Huang–Rhys factor is 20. That makes the band 0.58 eV wide at half its height in the cold, and 0.65 eV at 300 K. The two states' parabolas cross 0.80 eV up, which is the classical barrier to capture without light. Any error in HSE06's gap passes into these energies. This capture is at the level (0/−1), 2.97 eV above the valence-band top and 2.17 eV below the conduction-band bottom. That isn't among the levels above, since the state at a charge of 0 misses being stable by 0.19 eV where it comes nearest. In that state, with one unpaired electron and 71% of the atoms' spin on one Se and one O, it has 1 O at 1.01 Å, and one O atom has moved 1.0 Å towards it. Stiff modes rule the phonons' mean energy, so the Huang–Rhys factor is a lower bound. The hole is taken from its band's edge, though by this method it first traps itself in this crystal, by 0.60 eV, which would lower the zero-phonon line by as much. In our tests in GaN, this method's emission peaks were 0.15 to 0.9 eV too low.", "In r²SCAN the lowest state at a charge of −1 came from the proton's own structure, and lies 0.51 eV below the best from the other starting structures. From +1 to that state the H stays bonded to O, and one Se–O bond lengthens from 1.85 to 2.35 Å.", "H is bonded at −1 as it is at +1, so it isn't a hydride there, and the two electrons are on the host.", "H₂ and O₂ are taken as no richer than at 1000 K and 1 bar, and all else is at 0 K. Steam and hydrogen's other gaseous compounds are counted only as solids at 0 K, so in a crystal that hydrogen reduces easily the true formation energy is higher. With the Fermi level less than 1.15 eV above the valence-band top its energy is below zero, so it would form until it had pushed the Fermi level back."]}, "run_times": {"this_property": ["Our DFT code, r²SCAN single point (10 atoms, 60 k-points): 7 s on 4 vCPUs (AMD EPYC).", "Our DFT code, HSE06 single point with band energies (10 atoms, 36 k-points, bands at 2 k-points): 23 s on 16 vCPUs (AMD EPYC).", "Our DFT code, r²SCAN single point with band energies (10 atoms, 144 k-points, bands at 4 k-points): 6 s on 4 vCPUs (AMD EPYC).", "Our DFT code, r²SCAN DFPT Γ-point phonons, permittivity and Born charges with their ground state (10 atoms, 60 k-points, further k-points of its own for the field's response): 18 s on 16 vCPUs (AMD EPYC).", "pydefect, finite-size charge corrections, 14 runs: 2 s each on 4 vCPUs (Intel Xeon), summing to 28 s.", "Its runs, timed or not, include those on the perfect crystal, and any on an element, but not those behind its hull of competing phases."]}}